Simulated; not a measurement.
{"formula": "EuPdIn4", "space_group": "Cmcm", "property": "relaxed structure and formation energy", "method": {"name": "r²SCAN", "program": "dft", "known_error": "On alloys and other crystals with few anions or none in our tests, it missed measured formation enthalpies by 0.05 eV per atom and volumes by 1.5% on average. Its competing phases and elements may have used one too. Put on one zero, their energies agreed within 0.13 meV per atom in nine of ten, but about one magnetic run in fifty ended in another state."}, "notes": ["A learned potential took the relaxation's first steps, and DFT finished it. No distortion of lower symmetry was looked for, except any that an order of spins or orbitals brings, so the crystal may be unstable against one.", "The hull is built from a list of measured and predicted phases of these elements, in the same method. Most of those were relaxed by a learned potential and then loosely by DFT, which in a few left the potential's cell as it was.", "In our tests the cohesive energies of 22 transition metals missed by 0.4 eV per atom on average, and a compound carries its elements' errors in proportion.", "The states at the Fermi level are averaged over about 0.1 eV.", "A label such as In1 counts that element's sites, in the structure's order.", "Our list of phases has no other structure of this formula, so none was compared.", "r²SCAN puts Eu's filled 4f levels too high, which narrows the gap of a compound of divalent Eu or closes it, and its volume can be 5% too small.", "r²SCAN can choose the wrong magnetic order in a metal."], "values": {"formation_energy_eV_per_atom": -0.58, "energy_above_hull_meV_per_atom": 0, "cohesive_energy_eV_per_atom": 3.23, "band_gap_eV": 0.0, "states_at_fermi_level_per_eV_per_atom": 0.4, "unenhanced_sommerfeld_coefficient_mJ_per_K2_per_mol_of_atoms": 0.95, "density_g_per_cm3": 8.3, "volume_Å3_per_atom": 23.92, "magnetic_order": "antiferromagnetic", "kind_of_order_is_decided_in_this_method": true, "net_moment_μB_per_formula_unit": 0.0, "dimensions_of_bonding": 3, "is_polar": false, "nearest_neighbours_Å": {"Pd–In": 2.66, "In–In": 2.98, "Eu–In": 3.25}, "neighbours": {"Eu": "13 In at 3.25 to 3.80 Å and 2 Pd at 3.49 Å", "Pd": "7 In (1 at 2.66, 2 at 2.70 and 4 at 2.81 Å) and 2 Eu at 3.49 Å", "In1": "8 In (4 at 3.15, 2 at 3.16 and 2 at 3.68 Å) and 4 Eu at 3.60 Å [distorted cuboctahedron]", "In2": "1 Pd at 2.66 Å, 8 In (4 at 3.15 and 4 at 3.37 Å) and 3 Eu (1 at 3.25 and 2 at 3.80 Å)", "In3": "3 Pd (1 at 2.70 and 2 at 2.81 Å), 6 In at 2.98 to 3.37 Å and 3 Eu (2 at 3.34 and 1 at 3.63 Å)"}, "lowest_mixture_of_other_formulas": [{"formula": "EuPdIn5", "space_group": "P4/mmm", "share_of_atoms": 0.389, "formation_energy_eV_per_atom": -0.519, "structure_is_by_analogy": true}, {"formula": "EuIn2", "space_group": "P6_3/mmc", "share_of_atoms": 0.333, "formation_energy_eV_per_atom": -0.647, "structure_is_from": "the Materials Project"}, {"formula": "Pd2In3", "space_group": "P-3m1", "share_of_atoms": 0.278, "formation_energy_eV_per_atom": -0.556, "structure_is_from": "the Materials Project"}], "energy_above_that_mixture_meV_per_atom": -8}, "structure": {"cell": {"a": 4.562, "b": 17.089, "c": 7.363}, "sites": [["Eu", "4c", 0, 0.3777, 0.25], ["Pd", "4c", 0, 0.7235, 0.25], ["In", "4a", 0, 0, 0], ["In", "4c", 0, 0.5679, 0.25], ["In", "8f", 0, 0.1839, 0.0478]], "relaxed_in": "r²SCAN", "before_relaxation": {"source": "a calculated one from the Materials Project", "space_group": "Cmcm", "cell": {"a": 4.577, "b": 17.099, "c": 7.392}, "sites": [["Eu", "4c", 0, 0.3769, 0.25], ["Pd", "4c", 0, 0.7237, 0.25], ["In", "4a", 0, 0, 0], ["In", "4c", 0, 0.5678, 0.25], ["In", "8f", 0, 0.1836, 0.0482]]}}, "notes_on_the_results": {"notes": ["The formation energy is relative to distorted bcc Eu (antiferromagnetic in r²SCAN), fcc Pd (ferromagnetic in r²SCAN, unlike the real metal; the moments lower it by about 10 meV per atom) and tetragonal In.", "The relaxed crystal is itself among the listed phases, one from the Materials Project, and the Materials Project or the COD lists a sample in its space group."]}, "run_times": {"relaxation_and_ground_state": ["r²SCAN single point (12 atoms, 45 k-points, spin-polarised): 22 s on 4 vCPUs (AMD EPYC).", "r²SCAN single point, 14 runs (spin-polarised): from 14 s (12 atoms, 192 k-points, light settings) to 2.0 min (24 atoms, 192 k-points) on 16 vCPUs (AMD EPYC), summing to 8.0 min.", "r²SCAN relaxation, 4 runs (spin-polarised): from 31 s (12 atoms, 160 k-points, 5 steps) to 3.6 min (24 atoms, 192 k-points, 5 steps) on 16 vCPUs (AMD EPYC), summing to 5.8 min.", "r²SCAN single point with band energies (24 atoms, 192 k-points, bands at 244 k-points, spin-polarised): 4.3 min on 16 vCPUs (AMD EPYC).", "Together these used 4.8 vCPU-hours."]}}